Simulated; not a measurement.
{"title": "Diffusion of Y through Ni₂Al₃, by Ni vacancies", "series": ["Guests in Ni₂Al₃, on the Ni site", "Y in intermetallic compounds, on a host atom's site"], "method": "Plane-wave PAW DFT in our DFT code, in a neutral periodic cell of the ideal crystal, of fixed size, at 0 K, with no zero-point energy or spin–orbit coupling. The learned potential PET-MAD-S 1.6 proposed starting structures, and gives none of the values. r²SCAN relaxed them with quicker settings: a 2×2×2 k-mesh, a smearing of 0.2 eV, coarser grids, larger cores for a host's late metals, and plane waves that fade out around 390 eV. r²SCAN's energies are single points at those structures, on a 6×6×6 mesh (interpolated from a coarser one) with that cutoff at 510 eV and a search for lower electronic and magnetic states, and are extrapolated from a smearing of 0.1 eV to none. PBEsol, RPBE and optB86b-vdW gave single points on the coarse mesh, with spin only where r²SCAN has moments and with those structures stretched to each one's own lattice, and take r²SCAN's correction for the mesh.", "search": "The potential found 81 forms and tried 231 paths between them. r²SCAN then made 45 relaxations, screened the saddles that could matter by single points, and made 38 climbing-image elastic bands, from bent starts. No saddle's vibrations were calculated. The search allows one vacancy, within 5.8 Å of the guest, and at most one host atom on a wrong site, so it leaves out clusters of vacancies. This is diffusion through the perfect lattice, while in a real film grain boundaries are often much faster.", "definitions": "The migration barrier is the highest saddle of the lowest path found on which the guest can travel without end, over the defect's lowest form. The pair has to travel as a whole, so the vacancy must also get round the guest, or leave it and come back. A binding energy is positive where the two attract. The activation energies are the highest saddle over the lone guest on its site, with and without the cost of making the vacancy, and hold at low temperature while few guests are paired. But where a vacancy costs less than the binding energy, most guests on these sites are paired in equilibrium, so the one with equilibrium vacancies counts from the pair, and equals the migration barrier. Clusters aren't allowed for. A guest that prefers another sort of site has to pay that difference too. A removed host atom goes to a reservoir at either of two limits. Each is where the host meets that pure element (face-centred cubic Ni; face-centred cubic Al) or, if that comes first, where the other element's vacancies cost nothing. Each method has its own limits, which are named as in r²SCAN. These are outer bounds, which ignore antisites, the host's other compounds and any that the guest would form. A relaxation volume is by how much the defect would swell the crystal at a fixed shape (which the bulk modulus also assumes), and directions are on the conventional cell's three axes.", "known_errors": "Against measurements, the main method's activation energies with equilibrium vacancies, taken at a pure element's chemical potential or midway between the two and not at these records' narrower limits, were 51% off on average (2.25 eV, and at worst 101% too high, for Mo in MoSi₂) for 10 cases in TiC, ZrC, NbC, NiAl, MoSi₂, TiSi₂, CoSi₂ and TiN, and 9 were too high. That misses our mark for the values. The other functionals erred alike. The cell's size and the search's limits explain a part. The rest, which wasn't tested, is probably that real samples are off stoichiometry, and diffuse by clusters of defects or along boundaries. So diffusion in a real film may be many decades faster. The barrier wasn't checked apart from the other terms. In tests, a final mesh 1.6 times as dense moved 9 barriers by 0.01 eV on average (0.4% of their size, and 0.03 eV at most), and 21 vacancies' formation energies by 0.03 eV on average (1.4% of their size, and 0.13 eV at most). Cells of twice the size moved 14 barriers by 0.09 eV on average (3.0% of their size, and 0.39 eV at most), and 12 vacancies' formation energies by 0.07 eV on average (2.3% of their size, and 0.29 eV at most). VASP in our DFT code's place moved 7 barriers by 0.01 eV on average (0.3% of their size, and 0.02 eV at most), and 4 vacancies' formation energies by 0.01 eV on average (0.3% of their size, and 0.02 eV at most). The search can miss a lower path or form. Of 53 routes that a test searched again, twice as hard and with other potentials, 4 ended with a saddle or a resting form over 0.1 eV lower, and 2 with one that much higher, by up to 23% of the barrier. Binding energies are less sure in proportion. The denser mesh moved 7 of them by 0.03 eV on average (9% of their size, and 0.06 eV at most), and the larger cells moved 10 by 0.04 eV (10%, and 0.14 eV at most).", "doubts": ["Some of these results are doubtful; see the notes after them."], "host": {"name": "Ni₂Al₃", "structure": "Ni₂Al₃ type", "space_group": "P-3m1 (164)", "r²SCAN lattice constants, Å": [4.005, 4.005, 4.869], "r²SCAN bulk modulus, GPa": 145, "supercell": "90 sites, at least 11.96 Å from their images", "formation energy, eV per atom": {"r²SCAN": -0.64, "PBEsol": -0.62, "RPBE": -0.6, "optB86b-vdW": -0.62}, "r²SCAN mean Bader charges, e": {"Ni": -2.75, "Al": 1.83}, "r²SCAN chemical potentials, in eV from the pure elements'": {"Ni-rich": {"Ni": 0.0, "Al": -1.06}, "Al-rich": {"Ni": -1.6, "Al": 0.0}}}, "values": {"migration barrier, eV": {"r²SCAN": 3.35, "PBEsol": 3.08, "RPBE": 2.88, "optB86b-vdW": 3.08}, "vacancy's formation energy, eV": {"against pure Ni": {"r²SCAN": 2.1, "PBEsol": 2.05, "RPBE": 1.93, "optB86b-vdW": 1.96}, "Ni-rich": {"r²SCAN": 2.1, "PBEsol": 2.05, "RPBE": 1.93, "optB86b-vdW": 1.96}, "Al-rich": {"r²SCAN": 0.5, "PBEsol": 0.5, "RPBE": 0.44, "optB86b-vdW": 0.42}}, "activation energy with equilibrium vacancies, eV": {"Ni-rich": {"r²SCAN": 3.72, "PBEsol": 3.68, "RPBE": 3.34, "optB86b-vdW": 3.61}, "Al-rich": {"r²SCAN": 3.35, "PBEsol": 3.08, "RPBE": 2.88, "optB86b-vdW": 3.08}}, "binding energy of the lowest pair, eV": {"r²SCAN": 1.72, "PBEsol": 1.45, "RPBE": 1.46, "optB86b-vdW": 1.44}, "activation energy at a fixed concentration of vacancies, eV": {"r²SCAN": 1.62, "PBEsol": 1.63, "RPBE": 1.42, "optB86b-vdW": 1.65}, "the path's highest hop that moves the guest": {"in which": "an atom of Al moves 2.58 Å, the guest moves 2.48 Å, an atom of Al moves 2.03 Å and an atom of Al moves 1.61 Å", "its top over the lowest pair, eV": {"r²SCAN": 3.35, "PBEsol": 3.08, "RPBE": 2.88, "optB86b-vdW": 3.08}}, "directions": "That barrier is for travel within the (0 0 1) plane or any equivalent. A vacancy that goes further than 5.8 Å from the guest wasn't tried, and might open more directions at that barrier.", "migration barrier in all three dimensions (an upper bound), eV": {"r²SCAN": 3.6, "PBEsol": 3.24, "RPBE": 3.07, "optB86b-vdW": 3.2}, "agreement": "r²SCAN, PBEsol, RPBE and optB86b-vdW put the migration barrier from 2.88 to 3.35 eV, a spread of 14% of r²SCAN's value."}, "rates": {"about": "Each is log₁₀ of a rate in s⁻¹, as ν exp(−E/kT) with that functional's energy. ν is 3.4 THz, the frequency in a sine-shaped well of the limiting hop's r²SCAN height, length and mass. That leaves out the entropy and the number of equivalent hops, which can add two or more decades, and an error of 0.1 eV is 0.75 decades at 400 °C.", "one pair's passages over the highest saddle": {"100 °C": {"r²SCAN": -32.7, "PBEsol": -29.1, "RPBE": -26.4, "optB86b-vdW": -29.1}, "400 °C": {"r²SCAN": -12.5, "PBEsol": -10.5, "RPBE": -9.0, "optB86b-vdW": -10.6}, "800 °C": {"r²SCAN": -3.2, "PBEsol": -1.9, "RPBE": -1.0, "optB86b-vdW": -2.0}}}, "the lowest form, in r²SCAN": {"form": "The guest lies off the sites, 0.9 Å from the nearest. Empty or shared sites: Al (0.9 Å from the guest), Ni (1.5 Å from the guest). An atom of Al (3.0 Å from the guest) stands on a site of Ni.", "guest's nearest atoms' distances, Å": {"Al": [2.89, 2.89, 2.89, 3.04, 3.28, 3.28, 3.28, 3.45, 3.45, 3.46], "Ni": [2.97, 2.97, 2.97, 3.67, 3.67, 3.67]}, "guest's moment, μB": 0.0, "relaxation volume, Å³": 13.9, "atoms around the guest (x y z from it, Å)": "Al 0.00 2.85 -0.48; Al 2.46 -1.43 -0.48; Al -2.47 -1.43 -0.48; Ni 0.00 2.29 1.89; Ni 1.98 -1.15 1.89; Ni -1.99 -1.15 1.89; Al 0.00 0.00 3.04; Al 2.02 1.16 -2.31; Al -2.02 1.16 -2.31; Al 0.00 -2.34 -2.31; Al 2.12 1.22 2.43; Al -2.12 1.22 2.43; Al 0.00 -2.45 2.44"}, "the highest saddle, in r²SCAN": {"on a hop in which": "an atom of Al moves 2.58 Å, the guest moves 2.48 Å, an atom of Al moves 2.03 Å and an atom of Al moves 1.61 Å", "guest's nearest atoms' distances, Å": {"Al": [2.84, 2.85, 2.95, 3.06, 3.08, 3.25, 3.45, 3.57, 3.67, 3.69, 3.7], "Ni": [2.86, 2.94, 3.45, 3.52, 3.6]}, "guest's moment, μB": 0.0, "relaxation volume, Å³": 10.6, "atoms around the guest (x y z from it, Å)": "Al -2.12 0.15 -1.89; Al 2.03 0.29 1.98; Ni 1.92 -2.12 -0.19; Ni -2.10 -2.03 -0.30; Al -0.13 1.72 2.39; Al -0.09 -2.59 -1.62; Al -0.01 1.52 -2.68; Al -0.09 -3.13 0.86; Ni 1.96 2.54 1.28; Al 1.99 2.57 -1.17"}, "path": {"about": "Energies here are r²SCAN's with the quicker settings, over form A, which is the lowest with the final ones. These hops can be repeated without end, and each round advances the guest by 2.0 Å along [0 1 0] on average.", "forms": {"A": {"energy, eV": 0.0, "form": "The guest lies off the sites, 0.9 Å from the nearest. Empty or shared sites: Al (0.9 Å from the guest), Ni (1.5 Å from the guest). An atom of Al (3.0 Å from the guest) stands on a site of Ni."}, "B": {"energy, eV": 1.41, "form": "The guest lies off the sites, 1.14 Å from the nearest. Empty or shared sites: Al (1.1 Å from the guest), Ni (1.4 Å from the guest), Al (2.0 Å from the guest), Ni (3.3 Å from the guest). An atom of Al (3.3 Å from the guest) stands on a site of Ni. An atom of Al (2.8 Å from the guest) lies off the sites, 2.33 Å from an atom of Ni. An atom of Ni (2.8 Å from the guest) lies off the sites, 2.42 Å from an atom of Al."}, "C": {"energy, eV": 2.43, "form": "The guest lies off the sites, 1.35 Å from the nearest. Empty or shared sites: Al (1.3 Å from the guest), Al (1.5 Å from the guest), Ni (1.9 Å from the guest), Ni (2.3 Å from the guest), Ni (3.5 Å from the guest). An atom of Ni (2.7 Å from the guest) lies off the sites, 2.34 Å from an atom of Al. An atom of Al (3.2 Å from the guest) lies off the sites, 2.46 Å from an atom of Ni. An atom of Al (3.2 Å from the guest) lies off the sites, 2.46 Å from an atom of Ni."}, "D": {"energy, eV": 2.09, "form": "The guest lies off the sites, 1.4 Å from the nearest. Empty or shared sites: Al (1.4 Å from the guest), Al (1.6 Å from the guest), Ni (1.7 Å from the guest), Ni (1.8 Å from the guest), Ni (3.7 Å from the guest). An atom of Al (3.1 Å from the guest) lies off the sites, 2.51 Å from an atom of Al. An atom of Al (3.4 Å from the guest) lies off the sites, 2.46 Å from an atom of Ni. An atom of Ni (3.4 Å from the guest) lies off the sites, 2.42 Å from an atom of Al."}, "E": {"energy, eV": 1.21, "form": "The guest lies off the sites, 0.71 Å from the nearest. Empty or shared sites: Al (0.7 Å from the guest), Ni (1.8 Å from the guest), Ni (2.1 Å from the guest). An atom of Al (3.0 Å from the guest) lies off the sites, 2.56 Å from an atom of Al."}, "F": {"energy, eV": 1.36, "form": "The guest lies off the sites, 1.39 Å from the nearest. Empty or shared sites: Al (1.4 Å from the guest), Al (1.6 Å from the guest), Ni (1.7 Å from the guest), Ni (1.9 Å from the guest). An atom of Al (3.1 Å from the guest) lies off the sites, 2.51 Å from an atom of Al. An atom of Al (3.1 Å from the guest) lies off the sites, 2.5 Å from an atom of Ni."}}, "hops": [{"from": "A", "to": "B", "in which": "an atom of Ni moves 2.95 Å", "top, eV": 2.64}, {"from": "B", "to": "C", "in which": "an atom of Al moves 2.04 Å, an atom of Al moves 1.9 Å, an atom of Al moves 1.6 Å and the guest moves 1.32 Å", "top, eV": 2.68}, {"from": "C", "to": "D", "in which": "the guest moves 1.98 Å, an atom of Al moves 1.95 Å and an atom of Al moves 1.92 Å", "top, eV": 2.66}, {"from": "D", "to": "E", "in which": "an atom of Ni moves 2.99 Å and an atom of Al moves 1.71 Å", "top, eV": 2.94}, {"from": "E", "to": "F", "in which": "an atom of Al moves 2.58 Å, the guest moves 2.48 Å, an atom of Al moves 2.03 Å and an atom of Al moves 1.61 Å", "top, eV": 3.32}, {"from": "F", "to": "E", "in which": "an atom of Al moves 1.39 Å", "top, eV": 1.4}, {"from": "E", "to": "D", "in which": "an atom of Ni moves 2.99 Å and an atom of Al moves 1.71 Å", "top, eV": 2.94}, {"from": "D", "to": "C", "in which": "the guest moves 1.98 Å, an atom of Al moves 1.95 Å and an atom of Al moves 1.92 Å", "top, eV": 2.66}, {"from": "C", "to": "B", "in which": "an atom of Al moves 2.04 Å, an atom of Al moves 1.9 Å, an atom of Al moves 1.6 Å and the guest moves 1.32 Å", "top, eV": 2.68}, {"from": "B", "to": "A", "in which": "an atom of Ni moves 2.95 Å", "top, eV": 2.64}]}, "notes_on_the_results": {"doubts": ["The host's atoms are arranged otherwise in the lowest pair than round the lone vacancy. The other methods take r²SCAN's choice for each, which may itself make their binding energies differ."]}, "run_times": ["r²SCAN relaxation of the perfect supercell, in our DFT code (90 atoms): 26 s on 16 vCPUs (AMD EPYC).", "r²SCAN single points at the full cutoff, on the fine mesh with a search for lower electronic states, and on the coarse mesh, in our DFT code, 7 runs (89 to 90 atoms): 25 to 33 s each on one H100.", "single points in PBEsol, RPBE, optB86b-vdW, in our DFT code, 4 runs (89 to 90 atoms): 9 to 21 s each on one H100.", "relaxations of a reference crystal or molecule in each functional, in our DFT code, 8 runs (1 to 5 atoms): 6 to 34 s each on 8 vCPUs (AMD EPYC, Intel Xeon).", "a search for forms and paths with the learned potential PET-MAD-S 1.6, which only proposes structures (89 atoms): 3,089 s on 8 vCPUs (Intel Xeon).", "a stretch of the search for the lowest path, which is many r²SCAN relaxations and elastic bands, in our DFT code (89 atoms): 640 s on one H100.", "a search for single sites' forms with the learned potential PET-MAD-S 1.6, which only proposes structures, 2 runs (89 to 90 atoms): 74 to 301 s each on 4 vCPUs (AMD EPYC, Intel Xeon).", "r²SCAN relaxations of one site, in our DFT code, 2 runs (89 to 90 atoms): 50 to 134 s each on 8 vCPUs (AMD EPYC, AMD EPYC 9755)."]}